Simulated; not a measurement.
{"formula": "InBr3", "space_group": "C2/m", "property": "relaxed structure and ground state", "method": {"name": "LDA", "program": "dft", "in_general": "The crystal is relaxed with density functional theory in a plane-wave PAW code, using LDA, the local density approximation, with spin. DFT starts from a learned potential's guess (PET-MAD or PET-OMat) where that lies near the starting structure, and from the starting structure too where the guess goes far. A few collinear magnetic orders are tried wherever a moment survives, and the relaxation keeps the starting symmetry unless such an order lowers it. All this is at 0 K, for perfectly ordered crystals, without zero-point energy, spin–orbit coupling, a Hubbard U or long-range dispersion forces.", "caveats": ["Its PAW files were made for PBE, and in tests two programs' LDA formation energies typically differed by 0.01 eV per atom, and by 0.02 in oxides."]}, "values": {"volume_Å3_per_atom": 29.15, "density_g_per_cm3": 5.05, "formation_energy_eV_per_atom": -0.803, "band_gap_eV": 2.31, "least_direct_gap_eV": 2.4, "magnetic_order": "none"}, "structure": {"cell": {"a": 6.632, "b": 11.474, "c": 6.493, "beta": 109.26}, "sites": [["In", "4g", 0, 0.1666, 0], ["Br", "4i", 0.2345, 0, 0.2538], ["Br", "8j", 0.2471, 0.172, 0.75]], "relaxed_in": "LDA", "starting_structure": "a measured one from the Crystallography Open Database", "before_relaxation": {"space_group": "C2/m", "cell": {"a": 6.646, "b": 11.641, "c": 6.633, "beta": 108.99}, "sites": [["In", "4g", 0, 0.1666, 0], ["Br", "4i", 0.2309, 0, 0.2462], ["Br", "8j", 0.2466, 0.1746, 0.7579]]}}, "measured": ["Measured at an unlisted temperature: a = 6.646 Å, b = 11.641 Å, c = 6.633 Å and β = 108.99° (Staffel and Meyer, Zeitschrift für anorganische und allgemeine Chemie 563, 27, 1988; COD 1539511). The relaxed volume is 3.9% smaller. In the measured cell, the relaxed fractional coordinates put every atom within 0.07 Å of its measured place."], "notes_on_the_results": {"notes": ["Relaxed InBr₃: space group C2/m, 8 atoms in the primitive cell, 29.15 Å³ per atom, 5.05 g/cm³", "Neighbours: In has 6 Br at 2.66 Å [InBr₆ octahedron]. Br1 has 2 In at 2.66 Å (92° apart). Br2 has 2 In at 2.66 Å (92° apart). The shortest In–In distance is 3.82 Å.", "The strongest bonds, judged by their lengths, form layers, and the shortest contact between those is Br–Br at 3.72 Å.", "Formation energy: −0.803 eV per atom, from tetragonal In (space group I4/mmm) and solid Br₂ (space group Cmce).", "Magnetism: no moments survive from a start with parallel spins.", "Band gap (LDA): 2.31 eV, indirect, from the zone-boundary point k = (0, 1, 0) to Γ. The least direct gap is 2.40 eV, at Γ. Here k is in the reciprocal axes of the conventional cell."]}, "run_times": {"this_calculation": ["LDA single point (8 atoms, 36 k-points, spin-polarised): 10 s on 4 vCPUs (AMD EPYC).", "LDA relaxation (8 atoms, 36 k-points, 7 steps): 15 s on 4 vCPUs (AMD EPYC).", "LDA relaxation (8 atoms, 192 k-points, 5 steps): 6 s on 16 vCPUs (Intel Xeon).", "LDA single point with band energies, 2 runs (8 atoms, 36 k-points): 5 s (bands at 20 k-points) and 13 s (bands at 118 k-points) on 4 vCPUs (AMD EPYC).", "Together these used 4.5 vCPU-minutes."]}}